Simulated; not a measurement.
{"material": "amorphous SiO₂/largely crystalline HfO₂ with an oxide layer of 50% La and 50% Y", "family": "dipole layers between amorphous silica and largely crystalline hafnia", "design": {"dopant": "Y", "codopant": "La", "share": 50}, "added_cations_1e14_per_cm2": {"La": 3.63, "Y": 3.63}, "method": "Learned potentials made this structure. NEP89 quenched the two films, and PET-MAD relaxed them, and then, with every mass set to 25 u, melted the middle of the stack at 5000 K, held it at 3200 K for 4.5 ps, cooled it to 1400 K in 9 ps and then to 100 K, and relaxed it. r²SCAN at 500 eV (PAW, Γ point, dipole correction) then relaxed it for up to 12 steps, towards 0.12 eV/Å. Atoms tagged 0 stayed where the potentials put them, and those tagged 2 moved as one body. The undoped stacks' and crystalline oxides' values were calculated beforehand in the DFT code, with the same PAW files. A threshold shift is the vacuum step of a blank, which is the same stack with a layer of HfO₂, less this stack's.", "check_against_measurements": "This method missed its check: for six elements, differences between mean shifts were 0.32 V off, where 0.25 was allowed and predicting no change gives 0.44. That supports a large change's direction, and not its size. The other quantities are unchecked. Measured with Y alone, in other stacks: −0.14 V for 0.1 nm of its oxide, and −0.22 V for 0.7 nm (Zheng et al., IEEE Transactions on Electron Devices, 2022).", "limits": "There is no silicon channel, gate metal or fixed charge, and the layer was put at the interface by hand. The potentials have no explicit long-range electrostatics. PET-MAD's energies favour large dipoles more than r²SCAN's do, so it probably exaggerates differences between layers. The slab's free faces can set its gap. The melt's height is fixed by an assumed volume for each oxide, which the added thickness mostly repeats.", "note": "This is one small glass. Its step scatters from glass to glass by 0.6 to 1.2 V, depending on the layer, so only the mean of many is a prediction. A state's shares are as the DFT code divides it among the atoms, and another division would give other shares.", "zero_of_the_shifts": "The blank only adds HfO₂ to HfO₂, which should shift nothing, yet its vacuum step lies 0.26 ± 0.05 V from that of the stack with no layer, for an unknown cause. So the zero of these shifts is unsure by about that much, and those from the blank were mostly more negative than the measured ones.", "threshold_shift_of_all_cells_V": {"mean": -0.47, "standard_error": 0.073, "cells": 127, "mean_from_the_stack_with_no_layer": -0.209}, "r2SCAN": {"vacuum_step_hafnia_less_silica_eV": -1.002, "slab_gap_eV": 4.441, "highest_filled_state_shares": {"O": 0.95, "Si": 0.0, "Hf": 0.05, "Y": 0.0, "La": 0.0}, "lowest_empty_state_shares": {"O": 0.42, "Si": 0.0, "Hf": 0.54, "Y": 0.0, "La": 0.04}, "threshold_shift_V": 0.051, "largest_force_left_eV_per_angstrom": 0.112, "dopants": {"La": {"effective_coordination_number": 4.47, "oxygen_bond_angstrom": 2.384, "share_of_its_oxygens_on_Si": 0.22, "share_of_its_oxygens_on_Hf": 0.72}, "Y": {"effective_coordination_number": 5.27, "oxygen_bond_angstrom": 2.229, "share_of_its_oxygens_on_Si": 0.39, "share_of_its_oxygens_on_Hf": 0.56}}, "Si_O_Si_bridges": 43, "oxygens_on_one_Si": 10, "O_O_bonds": 0}, "structure_from_the_learned_potentials": {"cell_angstrom": [10.5, 10.5, 29.0], "elements": "O O O O Si O O Si O O O Si O O Si O O Si O O O O O O O O O O Si O Si O Si O O Si O Si O O O O Si O Si O O Si O O Si Si Si O O Si O O O O O Si Si O Si Si O Si Si Si O O O O O O O O O O Hf Hf Hf Hf Hf O Hf O O Hf Hf O O O O O O O O Hf O O O Hf Hf O Hf O O Hf Hf O Hf O O Hf O O O O O O Hf O O Hf Hf Hf O O Hf Hf Hf O Hf O O O O O O O O O O O O O O Y O O O O Y Y O O La La Y O La La", "tags": "01000010101100001000110010110110011101110110101010101000111111100011011021212121222121112212122222112212122111122221211112211211211122221111122111111111111111111111", "positions_angstrom": [[1.927, 1.31, 7.489], [9.938, 8.423, 12.738], [3.949, 4.829, 5.718], [0.362, 1.265, 5.368], [1.901, 1.433, 5.856], [4.692, 8.739, 5.234], [6.432, 7.102, 11.83], [2.369, 4.428, 5.848], [0.665, 0.071, 12.008], [0.579, 6.617, 7.292], [3.539, 5.409, 15.121], [6.372, 6.594, 13.408], [9.398, 4.539, 7.069], [5.057, 4.369, 7.919], [8.849, 8.543, 5.914], [2.846, 0.21, 5.342], [1.391, 8.223, 11.003], [0.757, 1.27, 8.606], [10.086, 7.746, 5.192], [2.122, 8.178, 5.713], [7.565, 9.459, 9.687], [9.543, 7.914, 10.081], [7.41, 8.107, 5.281], [7.438, 3.297, 8.294], [5.601, 3.088, 10.098], [5.612, 6.641, 6.528], [5.028, 8.151, 9.633], [4.853, 3.026, 15.194], [5.364, 5.053, 6.488], [5.076, 5.653, 10.2], [4.691, 4.275, 9.478], [6.166, 9.104, 7.352], [8.04, 3.655, 6.817], [1.622, 3.263, 12.018], [0.095, 5.122, 9.36], [7.335, 0.106, 10.811], [9.86, 1.13, 7.801], [1.629, 9.808, 10.888], [3.49, 1.764, 10.877], [0.993, 2.442, 9.72], [2.357, 2.89, 5.294], [7.67, 1.495, 10.136], [8.338, 8.138, 9.038], [6.804, 4.389, 6.007], [2.345, 2.893, 10.655], [1.598, 4.3, 7.304], [3.247, 9.887, 11.196], [5.981, 8.136, 6.044], [8.356, 10.396, 12.049], [1.528, 5.65, 5.093], [4.369, 0.45, 10.632], [9.491, 1.085, 6.214], [7.215, 3.035, 9.858], [8.904, 10.156, 5.762], [3.611, 9.394, 7.54], [0.962, 7.053, 5.774], [5.721, 5.106, 13.67], [10.488, 6.121, 11.947], [7.273, 6.928, 9.274], [1.12, 10.413, 9.476], [8.016, 3.997, 10.802], [9.769, 10.058, 12.755], [5.977, 6.958, 10.262], [8.875, 8.168, 7.488], [4.966, 9.235, 8.431], [0.256, 5.11, 7.807], [5.445, 7.66, 14.193], [10.452, 7.588, 11.359], [3.306, 9.262, 5.94], [5.002, 4.627, 15.067], [4.925, 0.206, 9.152], [8.444, 2.309, 5.994], [2.487, 6.686, 23.845], [2.467, 5.383, 20.29], [2.483, 1.436, 23.848], [4.078, 8.358, 19.415], [5.985, 9.126, 23.903], [3.077, 8.596, 14.396], [4.232, 1.476, 21.893], [7.476, 7.97, 18.557], [9.486, 5.314, 22.373], [4.235, 2.729, 23.477], [0.736, 7.978, 23.475], [1.794, 5.231, 16.442], [7.734, 7.979, 23.475], [2.206, 2.697, 19.743], [3.967, 6.415, 19.52], [7.557, 0.308, 17.984], [7.734, 1.478, 21.893], [0.736, 2.728, 23.476], [0.723, 1.165, 19.652], [2.486, 9.126, 23.907], [6.001, 2.812, 19.942], [0.737, 4.2, 22.087], [0.731, 1.477, 21.891], [2.486, 3.877, 23.905], [9.484, 6.683, 23.845], [7.732, 6.728, 21.89], [3.252, 6.186, 17.633], [8.314, 0.256, 16.092], [5.984, 6.685, 23.845], [9.486, 3.874, 23.898], [1.112, 6.802, 15.39], [2.488, 0.064, 22.378], [6.231, 4.232, 18.27], [5.985, 1.436, 23.848], [5.985, 5.315, 22.374], [9.015, 8.89, 16.141], [9.626, 5.328, 20.305], [3.652, 2.033, 16.452], [0.808, 4.328, 19.846], [7.735, 9.451, 22.087], [5.985, 0.065, 22.378], [9.486, 9.123, 23.899], [5.986, 3.876, 23.902], [7.605, 1.462, 19.678], [4.233, 6.726, 21.888], [8.129, 5.278, 17.475], [1.073, 0.203, 17.96], [2.09, 3.2, 16.22], [5.727, 5.544, 19.712], [4.235, 4.199, 22.088], [4.235, 7.977, 23.475], [2.998, 0.738, 15.1], [2.491, 0.176, 20.259], [7.736, 2.729, 23.476], [4.183, 1.897, 19.705], [3.914, 7.42, 15.765], [4.235, 9.449, 22.089], [5.485, 8.199, 16.679], [9.419, 3.744, 17.334], [2.322, 9.238, 18.741], [9.487, 0.064, 22.376], [0.739, 9.451, 22.089], [2.486, 5.314, 22.375], [7.735, 4.201, 22.086], [5.988, 0.289, 20.217], [7.708, 2.887, 18.174], [5.808, 5.224, 16.372], [9.411, 0.321, 20.227], [6.621, 0.191, 15.159], [9.486, 1.432, 23.848], [0.734, 6.725, 21.891], [0.578, 5.013, 18.034], [0.866, 8.071, 19.124], [7.82, 6.589, 14.173], [9.395, 2.03, 16.175], [10.425, 4.488, 15.68], [5.773, 0.188, 11.513], [5.827, 9.426, 18.442], [2.792, 8.711, 16.906], [4.433, 3.274, 18.041], [9.842, 0.22, 14.217], [3.131, 4.019, 9.804], [7.444, 7.178, 16.492], [10.104, 4.092, 11.122], [9.747, 3.884, 13.282], [10.121, 2.781, 19.098], [1.099, 9.224, 15.519], [4.805, 10.076, 13.971], [9.885, 5.897, 14.064], [4.13, 0.684, 18.065], [0.544, 2.506, 14.353], [9.256, 7.643, 19.831]]}, "structure_after_r2SCAN": {"cell_angstrom": [10.5, 10.5, 29.0], "elements": "O O O O Si O O Si O O O Si O O Si O O Si O O O O O O O O O O Si O Si O Si O O Si O Si O O O O Si O Si O O Si O O Si Si Si O O Si O O O O O Si Si O Si Si O Si Si Si O O O O O O O O O O Hf Hf Hf Hf Hf O Hf O O Hf Hf O O O O O O O O Hf O O O Hf Hf O Hf O O Hf Hf O Hf O O Hf O O O O O O Hf O O Hf Hf Hf O O Hf Hf Hf O Hf O O O O O O O O O O O O O O Y O O O O Y Y O O La La Y O La La", "tags": "01000010101100001000110010110110011101110110101010101000111111100011011021212121222121112212122222112212122111122221211112211211211122221111122111111111111111111111", "positions_angstrom": [[1.927, 1.31, 7.489], [9.944, 8.437, 12.727], [3.949, 4.829, 5.718], [0.362, 1.265, 5.368], [1.901, 1.433, 5.856], [4.692, 8.739, 5.234], [6.403, 7.181, 11.797], [2.369, 4.428, 5.848], [0.658, 0.066, 11.958], [0.579, 6.617, 7.292], [3.428, 5.522, 15.001], [6.333, 6.675, 13.366], [9.398, 4.539, 7.069], [5.057, 4.369, 7.919], [8.849, 8.543, 5.914], [2.846, 0.21, 5.342], [1.385, 8.21, 10.973], [0.757, 1.27, 8.606], [10.086, 7.746, 5.192], [2.122, 8.178, 5.713], [7.539, 9.49, 9.64], [9.515, 7.947, 10.083], [7.41, 8.107, 5.281], [7.438, 3.297, 8.294], [5.591, 3.093, 10.094], [5.612, 6.641, 6.528], [5.002, 8.156, 9.624], [4.799, 3.157, 15.116], [5.364, 5.053, 6.488], [5.067, 5.66, 10.194], [4.683, 4.281, 9.476], [6.166, 9.104, 7.352], [8.04, 3.655, 6.817], [1.616, 3.281, 12.009], [0.105, 5.125, 9.356], [7.323, 0.122, 10.78], [9.86, 1.13, 7.801], [1.627, 9.793, 10.847], [3.485, 1.766, 10.873], [0.99, 2.434, 9.722], [2.357, 2.89, 5.294], [7.675, 1.529, 10.149], [8.318, 8.156, 9.028], [6.804, 4.389, 6.007], [2.342, 2.9, 10.655], [1.598, 4.3, 7.304], [3.243, 9.886, 11.147], [5.981, 8.136, 6.044], [8.354, 10.377, 11.997], [1.528, 5.65, 5.093], [4.364, 0.46, 10.602], [9.491, 1.085, 6.214], [7.204, 3.061, 9.859], [8.904, 10.156, 5.762], [3.611, 9.394, 7.54], [0.962, 7.053, 5.774], [5.644, 5.204, 13.576], [10.447, 6.12, 11.908], [7.252, 6.947, 9.254], [1.115, 10.396, 9.44], [7.982, 4.062, 10.778], [9.763, 10.072, 12.71], [5.958, 6.971, 10.245], [8.875, 8.168, 7.488], [4.966, 9.235, 8.431], [0.256, 5.11, 7.807], [5.463, 7.751, 14.202], [10.441, 7.592, 11.34], [3.306, 9.262, 5.94], [4.898, 4.756, 14.965], [4.928, 0.219, 9.125], [8.444, 2.309, 5.994], [2.358, 6.995, 23.749], [2.311, 5.658, 20.198], [2.354, 1.745, 23.752], [4.002, 8.601, 19.324], [5.856, 9.435, 23.808], [3.038, 8.625, 14.321], [4.103, 1.785, 21.798], [7.441, 8.145, 18.482], [9.357, 5.624, 22.278], [4.106, 3.038, 23.382], [0.607, 8.287, 23.379], [1.715, 5.326, 16.346], [7.605, 8.288, 23.379], [2.085, 2.948, 19.624], [3.819, 6.668, 19.426], [7.489, 0.492, 17.925], [7.605, 1.788, 21.797], [0.606, 3.037, 23.38], [0.61, 1.41, 19.551], [2.357, 9.435, 23.811], [5.884, 3.067, 19.838], [0.608, 4.509, 21.991], [0.602, 1.786, 21.796], [2.357, 4.186, 23.809], [9.355, 6.992, 23.75], [7.603, 7.037, 21.795], [3.15, 6.332, 17.532], [8.236, 0.4, 16.043], [5.854, 6.994, 23.75], [9.356, 4.183, 23.803], [0.978, 6.876, 15.3], [2.359, 0.374, 22.283], [6.099, 4.434, 18.157], [5.856, 1.745, 23.752], [5.856, 5.624, 22.279], [8.927, 9.031, 16.092], [9.529, 5.64, 20.2], [3.598, 2.136, 16.349], [0.674, 4.57, 19.764], [7.606, 9.76, 21.992], [5.856, 0.374, 22.282], [9.357, 9.432, 23.803], [5.857, 4.186, 23.806], [7.5, 1.711, 19.581], [4.104, 7.035, 21.793], [8.02, 5.422, 17.282], [1.0, 0.493, 17.85], [2.05, 3.296, 16.144], [5.562, 5.78, 19.553], [4.106, 4.508, 21.992], [4.106, 8.286, 23.38], [2.947, 0.854, 14.979], [2.397, 0.465, 20.174], [7.607, 3.038, 23.38], [4.072, 2.11, 19.608], [3.88, 7.511, 15.751], [4.106, 9.758, 21.993], [5.405, 8.391, 16.645], [9.302, 3.895, 17.239], [2.319, 9.569, 18.597], [9.358, 0.373, 22.28], [0.61, 9.76, 21.993], [2.357, 5.623, 22.279], [7.606, 4.51, 21.991], [5.865, 0.56, 20.12], [7.563, 3.07, 18.043], [5.638, 5.442, 16.27], [9.301, 0.544, 20.135], [6.546, 0.319, 15.121], [9.356, 1.741, 23.752], [0.605, 7.034, 21.795], [0.477, 5.16, 17.924], [0.892, 8.386, 19.05], [7.78, 6.652, 14.115], [9.311, 2.146, 16.122], [10.387, 4.53, 15.598], [5.767, 0.195, 11.478], [5.803, 9.59, 18.408], [2.713, 8.84, 16.804], [4.341, 3.411, 17.912], [9.82, 0.278, 14.151], [3.123, 4.018, 9.793], [7.37, 7.374, 16.404], [10.077, 4.079, 11.101], [9.695, 3.883, 13.229], [9.941, 3.01, 19.072], [1.016, 9.23, 15.396], [4.73, 10.144, 13.93], [9.799, 5.905, 14.0], [4.001, 0.813, 17.996], [0.52, 2.533, 14.336], [9.262, 7.985, 19.76]]}, "run_times": ["melt and quench of 2 cells with the learned potential PET-MAD, 64 runs (164 atoms): 2,555 to 6,030 s each on 4 vCPUs (AMD EPYC, Intel Xeon).", "r²SCAN relaxation, 128 runs (164 atoms): 91 to 1,056 s each on 16 vCPUs (AMD EPYC, Intel Xeon).", "HSE06 single point, 4 runs (164 atoms): 394 to 1,043 s each on 16 vCPUs (AMD EPYC, Intel Xeon)."]}